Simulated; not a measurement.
{"material": "Pt₅Ga₃ on Ge(001)", "family": "metallic compounds on silicon and germanium", "design": {"semiconductor": "Ge", "face": "(001)", "contact": "Pt5Ga3"}, "name": "Pt₅Ga₃ on Ge(001)", "semiconductor": "Ge", "semiconductor_face": "(001)", "contact": "Pt5Ga3", "contact_structure": "relaxed from COD 1523253", "contact_space_group": "Cmmm", "spin": "none, so any magnetic order is left out", "terminating_element": null, "segregated_element": null, "method": "Periodic cells of alternating semiconductor and contact, each with two interfaces and its own orientation of the contact, which takes the strain. The learned potential PET-MAD chose each cell's endings and arrangement. Our DFT code then relaxed all but the semiconductor's middle in r²SCAN (PAW, 480 eV). A barrier joins r²SCAN's Fermi level to the bulk's HSE06 band edges through the electrostatic potential in that middle, with spin–orbit coupling in the valence edge. It and the interface energy are means of the cell's two interfaces. The interface energy is against the bulk semiconductor and the strained contact, whose strain energy is the learned potential's, at the chemical potentials given, which are in the middle of any range that is left free, and against the pure element for any added atoms. That with no reservoir has each cell at the potentials that favour it least, of those that the two crystals allow. A relaxation has settled once its forces are under 0.12 eV/Å and the next step promises under 0.03 eV, or once they are under 0.35 eV/Å and two steps have gained under 0.03 eV.", "check_against_measurements": {"summary": "This method failed its comparison with measurements on such contacts. Against published barriers of 12 compound contacts on Si and Ge, half of them sputtered nitrides and most with one reading, it was 0.30 eV off (root mean square). The difference between two contacts was 0.36 eV off, which is worse than the 0.26 eV of predicting none, and had the right sign in only 7 of 18 pairs that differ by 0.2 eV or more. Three of the nitrides, including the worst miss, had an amorphous layer at the interface, which the calculation lacks, but it fails without them too. SiGe and interface energies are unchecked. So these values are this method's, and aren't known to be a real contact's.", "properties": {}}, "known_limit": "In the comparison with measurements, six of the seven contacts on Ge whose electron barriers were calculated under 0.35 eV measure 0.49 to 0.60 eV. So a low calculated electron barrier on Ge, or a high one for holes, is probably not a real contact's.", "notes": ["every interface is clean and at 0 K; the search lets the outer 3 to 4 Å of each crystal mix, which for a reactive metal can take up most or all of the contact, as that may be only 11 Å thick", "the search is short and can miss the lowest arrangement, and the barriers have no image lowering or band bending", "the k-mesh is shifted to leave out the zone's centre, so states at a band's very edge aren't sampled; a negative barrier means that the Fermi level lies in the band, and its size is rough", "VASP supplied the band edges' small steps from the k-mesh to the true extrema, and the spin–orbit shift"], "caution": "Some of these results are doubtful; see the notes after them.", "electron_barrier_eV": 0.58, "hole_barrier_eV": 0.07, "hse06_band_gap_eV": 0.65, "interface_energy_J_per_m2": 0.4, "interface_energy_with_no_reservoir_J_per_m2": 0.9, "values_are": "means over the cells", "cells_without_a_result": 0, "barrier_standard_error_eV": 0.11, "barrier_standard_error_is": "from these cells' scatter", "chemical_potentials_against_the_elements_eV": {"Ge": 0.0, "Pt": -0.47, "Ga": -0.78}, "cells": [{"contact_face": "(100)", "contact_strains_percent": [1.4, -0.0], "area_angstrom2": 64.4, "formula": "Ga18Ge60Pt38", "electron_barrier_eV": 0.47, "hole_barrier_eV": 0.18, "interface_energy_J_per_m2": 0.36, "k_mesh": [4, 4, 1], "largest_force_eV_per_angstrom": 0.064, "relaxation_settled": true, "thickest_mixed_layer_angstrom": 0.0, "contact_atoms": 56, "contact_atoms_over_3.6_angstrom_from_the_semiconductors": 32, "structure_from_the_learned_potential": {"lattice_angstrom": [[8.027, 0.0, 0.0], [0.0, 8.027, 0.0], [-2.029, -2.007, 34.524]], "species": ["Pt", "Pt", "Ga", "Ga", "Ga", "Ga", "Ga", "Ga", "Pt", "Pt", "Pt", "Pt", "Pt", "Pt", "Pt", "Pt", "Ge", "Ge", "Ge", "Ge", "Ge", "Ge", "Ge", "Ge", "Ge", "Ge", "Ge", "Ge", "Ge", "Ge", "Ge", "Ge", "Ge", "Ge", "Ge", "Ge", "Ge", "Ge", "Ge", "Ge", "Ge", "Ge", "Ge", "Ge", "Ge", "Ge", "Ge", "Ge", "Ge", "Ge", "Ge", "Ge", "Ge", "Ge", "Ge", "Ge", "Ge", "Ge", "Ge", "Ge", "Ge", "Ge", "Ge", "Ge", "Ge", "Ge", "Ge", "Ge", "Ge", "Ge", "Ge", "Ge", "Ge", "Ge", "Ge", "Ge", "Pt", "Pt", "Pt", "Pt", "Pt", "Pt", "Pt", "Pt", "Ga", "Ga", "Ga", "Ga", "Pt", "Pt", "Ga", "Ga", "Pt", "Pt", "Pt", "Pt", "Pt", "Pt", "Pt", "Pt", "Ga", "Ga", "Pt", "Pt", "Ga", "Ga", "Ga", "Ga", "Pt", "Pt", "Pt", "Pt", "Pt", "Pt", "Pt", "Pt"], "cartesian_positions_angstrom": [[6.029, 6.022, -13.61], [2.018, 6.022, -13.61], [6.026, 2.004, -13.516], [2.013, 2.004, -13.517], [8.034, 7.768, -13.521], [4.02, 4.269, -13.529], [8.034, 4.27, -13.528], [4.021, 7.769, -13.52], [6.028, 0.082, -11.818], [2.012, 0.082, -11.818], [6.027, 3.929, -11.825], [2.013, 3.929, -11.826], [4.019, 2.005, -11.584], [8.032, 2.006, -11.583], [8.033, 6.015, -11.508], [4.019, 6.015, -11.508], [2.013, 2.014, -10.04], [6.026, 2.013, -10.04], [2.012, 6.02, -10.048], [6.025, 6.021, -10.048], [6.026, 4.026, -8.542], [2.013, 4.026, -8.542], [2.013, 8.023, -8.549], [6.026, 8.022, -8.548], [4.019, 4.013, -7.12], [8.033, 4.013, -7.12], [4.019, 0.008, -7.124], [8.032, 0.008, -7.124], [4.014, 6.024, -5.69], [4.014, 2.01, -5.684], [0.001, 6.024, -5.69], [0.001, 2.01, -5.684], [6.02, 2.007, -4.257], [6.02, 6.02, -4.257], [2.007, 2.007, -4.257], [2.007, 6.02, -4.257], [6.02, 4.013, -2.838], [6.02, 8.027, -2.838], [2.007, 4.013, -2.838], [2.007, 8.027, -2.838], [0.0, 0.0, -1.419], [0.0, 4.013, -1.419], [4.013, 0.0, -1.419], [4.013, 4.013, -1.419], [0.0, 2.007, 0.0], [0.0, 6.02, 0.0], [4.013, 2.007, 0.0], [4.013, 6.02, 0.0], [2.007, 6.02, 1.419], [2.007, 2.007, 1.419], [6.02, 6.02, 1.419], [6.02, 2.007, 1.419], [2.007, 8.027, 2.838], [2.007, 4.013, 2.838], [6.02, 8.027, 2.838], [6.02, 4.013, 2.838], [4.013, 4.013, 4.257], [4.013, 0.0, 4.257], [8.027, 4.013, 4.257], [8.027, 0.0, 4.257], [4.005, 6.02, 5.689], [4.007, 2.005, 5.688], [8.025, 6.02, 5.689], [8.027, 2.005, 5.688], [6.016, 1.955, 7.115], [6.014, 6.059, 7.116], [2.003, 1.96, 7.128], [2.001, 6.056, 7.128], [6.014, 4.005, 8.479], [2.0, 4.006, 8.505], [1.998, 8.02, 8.598], [6.011, 8.02, 8.593], [4.017, 4.012, 10.018], [8.0, 4.012, 10.018], [4.003, 8.024, 10.061], [8.014, 8.024, 10.061], [1.994, 4.01, 11.456], [6.008, 4.01, 11.504], [4.002, 6.063, 11.566], [8.01, 6.063, 11.566], [4.002, 1.957, 11.568], [8.01, 1.957, 11.568], [1.993, 8.022, 12.126], [6.006, 8.022, 12.13], [1.994, 2.288, 13.45], [1.994, 5.734, 13.452], [6.007, 5.736, 13.47], [6.008, 2.286, 13.467], [0.006, 4.011, 13.512], [3.987, 4.011, 13.512], [8.013, 8.024, 13.637], [3.998, -0.002, 13.636], [1.993, 8.02, 15.187], [6.006, 8.02, 15.187], [8.011, 1.999, 15.362], [4.0, 1.999, 15.363], [8.009, 6.018, 15.364], [3.999, 6.018, 15.364], [1.992, 4.006, 15.672], [6.005, 4.006, 15.661], [1.993, 6.308, 17.269], [6.006, 6.309, 17.27], [8.017, 8.025, 17.252], [4.001, 8.024, 17.252], [1.992, 1.712, 17.272], [6.005, 1.711, 17.273], [8.008, 4.01, 17.23], [4.0, 4.01, 17.231], [1.991, 4.006, 18.8], [6.004, 4.005, 18.801], [8.01, 6.004, 19.055], [3.997, 6.004, 19.055], [8.009, 2.01, 19.064], [3.996, 2.01, 19.064], [1.991, 8.017, 19.529], [6.004, 8.017, 19.528]]}, "structure_relaxed_in_r2scan": {"lattice_angstrom": [[8.027, 0.0, 0.0], [0.0, 8.027, 0.0], [-2.028, -2.008, 34.492]], "species": ["Pt", "Pt", "Ga", "Ga", "Ga", "Ga", "Ga", "Ga", "Pt", "Pt", "Pt", "Pt", "Pt", "Pt", "Pt", "Pt", "Ge", "Ge", "Ge", "Ge", "Ge", "Ge", "Ge", "Ge", "Ge", "Ge", "Ge", "Ge", "Ge", "Ge", "Ge", "Ge", "Ge", "Ge", "Ge", "Ge", "Ge", "Ge", "Ge", "Ge", "Ge", "Ge", "Ge", "Ge", "Ge", "Ge", "Ge", "Ge", "Ge", "Ge", "Ge", "Ge", "Ge", "Ge", "Ge", "Ge", "Ge", "Ge", "Ge", "Ge", "Ge", "Ge", "Ge", "Ge", "Ge", "Ge", "Ge", "Ge", "Ge", "Ge", "Ge", "Ge", "Ge", "Ge", "Ge", "Ge", "Pt", "Pt", "Pt", "Pt", "Pt", "Pt", "Pt", "Pt", "Ga", "Ga", "Ga", "Ga", "Pt", "Pt", "Ga", "Ga", "Pt", "Pt", "Pt", "Pt", "Pt", "Pt", "Pt", "Pt", "Ga", "Ga", "Pt", "Pt", "Ga", "Ga", "Ga", "Ga", "Pt", "Pt", "Pt", "Pt", "Pt", "Pt", "Pt", "Pt"], "cartesian_positions_angstrom": [[6.02, 6.023, -13.602], [2.014, 6.023, -13.602], [6.022, 2.001, -13.508], [2.01, 2.001, -13.508], [8.031, 7.797, -13.478], [4.017, 4.24, -13.483], [8.031, 4.24, -13.481], [4.018, 7.797, -13.478], [6.025, 0.076, -11.805], [2.01, 0.076, -11.804], [6.024, 3.934, -11.814], [2.01, 3.934, -11.814], [4.016, 2.005, -11.566], [8.03, 2.006, -11.563], [8.03, 6.017, -11.524], [4.017, 6.017, -11.521], [2.011, 2.012, -10.036], [6.021, 2.012, -10.036], [2.01, 6.016, -10.045], [6.023, 6.016, -10.045], [6.023, 4.023, -8.544], [2.009, 4.023, -8.544], [2.009, 8.017, -8.553], [6.023, 8.017, -8.553], [4.016, 4.007, -7.118], [8.029, 4.006, -7.117], [4.016, 0.008, -7.124], [8.029, 0.008, -7.124], [4.014, 6.022, -5.698], [4.014, 2.006, -5.685], [0.0, 6.022, -5.698], [0.0, 2.006, -5.685], [6.02, 2.007, -4.257], [6.02, 6.02, -4.257], [2.007, 2.007, -4.257], [2.007, 6.02, -4.257], [6.02, 4.013, -2.838], [6.02, 8.027, -2.838], [2.007, 4.013, -2.838], [2.007, 8.027, -2.838], [0.0, 0.0, -1.419], [0.0, 4.013, -1.419], [4.013, 0.0, -1.419], [4.013, 4.013, -1.419], [0.0, 2.007, 0.0], [0.0, 6.02, 0.0], [4.013, 2.007, 0.0], [4.013, 6.02, 0.0], [2.007, 6.02, 1.419], [2.007, 2.007, 1.419], [6.02, 6.02, 1.419], [6.02, 2.007, 1.419], [2.007, 8.027, 2.838], [2.007, 4.013, 2.838], [6.02, 8.027, 2.838], [6.02, 4.013, 2.838], [4.013, 4.013, 4.257], [4.013, 0.0, 4.257], [8.027, 4.013, 4.257], [8.027, 0.0, 4.257], [4.006, 6.016, 5.692], [4.006, 2.01, 5.692], [8.03, 6.016, 5.692], [8.03, 2.01, 5.692], [6.017, 1.952, 7.11], [6.017, 6.07, 7.111], [2.004, 1.962, 7.137], [2.004, 6.061, 7.137], [6.014, 4.011, 8.473], [2.0, 4.012, 8.535], [2.002, 8.025, 8.612], [6.015, 8.025, 8.598], [4.041, 4.012, 10.003], [7.983, 4.012, 10.004], [4.014, 8.025, 10.085], [8.015, 8.025, 10.085], [1.998, 4.01, 11.432], [6.011, 4.011, 11.537], [4.007, 6.059, 11.569], [8.011, 6.06, 11.569], [4.007, 1.963, 11.57], [8.011, 1.964, 11.57], [1.995, 8.025, 12.103], [6.008, 8.025, 12.107], [1.995, 2.284, 13.414], [1.995, 5.739, 13.414], [6.008, 5.744, 13.451], [6.008, 2.279, 13.451], [0.025, 4.013, 13.516], [3.967, 4.012, 13.516], [8.015, 8.023, 13.625], [3.998, -0.003, 13.625], [1.992, 8.023, 15.162], [6.005, 8.023, 15.164], [8.007, 1.998, 15.355], [4.0, 1.998, 15.356], [8.007, 6.022, 15.36], [4.001, 6.022, 15.36], [1.99, 4.009, 15.716], [6.003, 4.009, 15.686], [1.991, 6.296, 17.235], [6.005, 6.299, 17.239], [8.015, 8.028, 17.235], [3.997, 8.027, 17.235], [1.992, 1.724, 17.238], [6.005, 1.722, 17.241], [8.002, 4.008, 17.245], [4.004, 4.008, 17.245], [1.989, 4.005, 18.834], [6.002, 4.005, 18.843], [8.008, 6.012, 19.046], [3.996, 6.011, 19.046], [8.008, 2.003, 19.06], [3.996, 2.003, 19.06], [1.989, 8.018, 19.481], [6.002, 8.018, 19.482]]}}, {"contact_face": "(110)", "contact_strains_percent": [3.4, -4.4], "area_angstrom2": 64.4, "formula": "Ga18Ge64Pt39", "electron_barrier_eV": 0.7, "hole_barrier_eV": -0.04, "interface_energy_J_per_m2": 0.44, "rough_electron_barriers_at_the_semiconductors_upper_and_lower_faces_from_the_field_in_its_middle_eV": [0.5, 0.9], "depth_of_the_deepest_atom_whose_bonding_differs_from_the_bulks_angstrom": 4.3, "k_mesh": [6, 2, 1], "largest_force_eV_per_angstrom": 0.077, "relaxation_settled": true, "thickest_mixed_layer_angstrom": 2.8, "contact_atoms": 57, "contact_atoms_over_3.6_angstrom_from_the_semiconductors": 30, "structure_from_the_learned_potential": {"lattice_angstrom": [[4.013, 4.013, 0.0], [-8.027, 8.027, 0.0], [-0.647, 1.818, 36.103]], "species": ["Ga", "Pt", "Ga", "Pt", "Ga", "Pt", "Pt", "Pt", "Pt", "Ga", "Ga", "Ga", "Pt", "Pt", "Pt", "Pt", "Ge", "Pt", "Ge", "Ge", "Ge", "Ge", "Ge", "Ge", "Pt", "Pt", "Ge", "Pt", "Ge", "Ge", "Ge", "Ge", "Ge", "Ge", "Ge", "Ge", "Ge", "Ge", "Ge", "Ge", "Ge", "Ge", "Ge", "Ge", "Ge", "Ge", "Ge", "Ge", "Ge", "Ge", "Ge", "Ge", "Ge", "Ge", "Ge", "Ge", "Ge", "Ge", "Ge", "Ge", "Ge", "Ge", "Ge", "Ge", "Ge", "Ge", "Ge", "Ge", "Ge", "Ge", "Ge", "Ge", "Ge", "Ge", "Ge", "Ge", "Ge", "Ge", "Ge", "Ge", "Pt", "Ge", "Ge", "Ge", "Ge", "Pt", "Pt", "Pt", "Pt", "Pt", "Pt", "Ga", "Ga", "Ga", "Pt", "Pt", "Pt", "Pt", "Pt", "Pt", "Ga", "Ga", "Ga", "Pt", "Pt", "Pt", "Ga", "Ga", "Ga", "Pt", "Pt", "Pt", "Pt", "Pt", "Pt", "Ga", "Ga", "Ga", "Pt", "Pt", "Pt"], "cartesian_positions_angstrom": [[-1.038, 4.996, -16.171], [-0.243, 0.474, -16.02], [-3.728, 7.604, -15.876], [-2.892, 3.176, -16.073], [1.527, 2.306, -15.904], [-5.565, 5.784, -15.906], [1.142, 4.582, -15.071], [-4.232, 9.894, -15.028], [-1.462, 7.138, -14.981], [-3.616, 4.916, -14.378], [-1.169, 2.316, -14.298], [-6.396, 7.707, -14.309], [-1.262, 4.656, -13.561], [3.357, 4.145, -13.229], [-4.133, 7.719, -13.183], [-5.581, 5.323, -12.939], [0.949, 4.031, -12.487], [1.73, 1.699, -12.336], [-1.762, 6.952, -12.428], [-3.886, 9.976, -12.224], [-2.403, 3.805, -11.494], [0.147, 0.561, -10.906], [-4.437, 6.32, -11.016], [0.364, 5.722, -10.686], [-2.105, 5.968, -10.178], [-2.732, 10.293, -10.064], [-5.386, 9.935, -9.816], [-1.452, 2.027, -9.691], [-2.11, 8.115, -8.821], [2.073, 3.967, -8.492], [-5.974, 7.925, -8.43], [-2.061, 4.114, -8.517], [-0.007, 4.006, -7.13], [-3.905, 7.975, -7.108], [-0.131, 8.063, -7.208], [-7.993, 8.05, -7.026], [0.001, 2.04, -5.655], [-0.008, 6.061, -5.733], [-4.013, 5.988, -5.691], [-4.007, 9.996, -5.681], [-2.007, 10.033, -4.257], [2.007, 2.007, -4.257], [2.007, 6.02, -4.257], [-2.007, 6.02, -4.257], [-6.02, 8.027, -2.838], [2.007, 4.013, -2.838], [-2.007, 4.013, -2.838], [-2.007, 8.027, -2.838], [0.0, 8.027, -1.419], [-4.013, 8.027, -1.419], [4.013, 4.013, -1.419], [0.0, 4.013, -1.419], [-4.013, 6.02, 0.0], [-4.013, 10.033, 0.0], [0.0, 2.007, 0.0], [0.0, 6.02, 0.0], [2.007, 6.02, 1.419], [-2.007, 6.02, 1.419], [-2.007, 10.033, 1.419], [2.007, 2.007, 1.419], [-2.007, 4.013, 2.838], [-2.007, 8.027, 2.838], [-6.02, 8.027, 2.838], [2.007, 4.013, 2.838], [4.013, 4.013, 4.257], [0.0, 4.013, 4.257], [0.0, 8.027, 4.257], [-4.013, 8.027, 4.257], [0.053, 2.034, 5.705], [0.01, 6.009, 5.68], [-4.045, 6.032, 5.707], [-4.063, 10.008, 5.688], [2.042, 5.866, 7.063], [-2.001, 6.071, 7.09], [-6.084, 6.143, 7.115], [2.01, 1.99, 7.229], [-1.976, 8.126, 8.405], [-6.629, 8.007, 8.681], [2.846, 3.896, 8.679], [-1.649, 4.416, 8.891], [-2.142, 2.1, 9.433], [-3.967, 4.034, 9.784], [-3.298, 7.935, 10.481], [-0.26, 5.37, 10.688], [2.095, 2.604, 10.718], [-5.762, 8.132, 10.946], [-3.087, 5.647, 11.422], [-0.268, 2.896, 11.587], [-3.664, 10.048, 11.823], [-1.045, 7.484, 11.986], [1.802, 4.868, 12.011], [0.25, 0.538, 12.521], [-5.291, 6.036, 12.598], [-2.548, 3.306, 12.764], [1.937, 2.371, 13.414], [-0.808, 5.083, 13.539], [-3.502, 7.698, 13.478], [-6.122, 7.814, 14.398], [-3.489, 5.072, 14.366], [-0.671, 2.414, 14.47], [-3.862, 9.955, 14.429], [1.444, 4.604, 14.507], [-1.289, 7.299, 14.59], [3.472, 3.93, 15.739], [0.862, 6.676, 15.78], [-1.843, 9.427, 15.816], [1.518, 1.975, 16.001], [-1.193, 4.574, 16.032], [-3.951, 7.346, 16.017], [-0.708, 2.278, 17.283], [-3.456, 5.072, 17.204], [-6.249, 7.788, 17.341], [1.22, 4.355, 17.283], [-1.472, 7.069, 17.242], [-4.171, 9.711, 17.274], [3.557, 4.049, 18.555], [0.963, 6.77, 18.458], [-1.76, 9.483, 18.512], [1.649, 2.109, 18.911], [-1.083, 4.721, 18.718], [-3.791, 7.453, 18.75]]}, "structure_relaxed_in_r2scan": {"lattice_angstrom": [[4.013, 4.013, 0.0], [-8.027, 8.027, 0.0], [-0.56, 1.776, 36.105]], "species": ["Ga", "Pt", "Ga", "Pt", "Ga", "Pt", "Pt", "Pt", "Pt", "Ga", "Ga", "Ga", "Pt", "Pt", "Pt", "Pt", "Ge", "Pt", "Ge", "Ge", "Ge", "Ge", "Ge", "Ge", "Pt", "Pt", "Ge", "Pt", "Ge", "Ge", "Ge", "Ge", "Ge", "Ge", "Ge", "Ge", "Ge", "Ge", "Ge", "Ge", "Ge", "Ge", "Ge", "Ge", "Ge", "Ge", "Ge", "Ge", "Ge", "Ge", "Ge", "Ge", "Ge", "Ge", "Ge", "Ge", "Ge", "Ge", "Ge", "Ge", "Ge", "Ge", "Ge", "Ge", "Ge", "Ge", "Ge", "Ge", "Ge", "Ge", "Ge", "Ge", "Ge", "Ge", "Ge", "Ge", "Ge", "Ge", "Ge", "Ge", "Pt", "Ge", "Ge", "Ge", "Ge", "Pt", "Pt", "Pt", "Pt", "Pt", "Pt", "Ga", "Ga", "Ga", "Pt", "Pt", "Pt", "Pt", "Pt", "Pt", "Ga", "Ga", "Ga", "Pt", "Pt", "Pt", "Ga", "Ga", "Ga", "Pt", "Pt", "Pt", "Pt", "Pt", "Pt", "Ga", "Ga", "Ga", "Pt", "Pt", "Pt"], "cartesian_positions_angstrom": [[-1.065, 4.916, -16.093], [-0.34, 0.528, -15.97], [-3.897, 7.652, -15.818], [-2.994, 3.077, -16.154], [1.379, 2.379, -16.062], [-5.757, 5.895, -15.717], [1.089, 4.556, -14.906], [-4.494, 9.914, -15.005], [-1.626, 7.116, -15.023], [-3.68, 4.894, -14.538], [-1.29, 2.339, -14.182], [-6.372, 7.915, -14.266], [-1.333, 4.674, -13.526], [3.371, 4.164, -13.212], [-4.062, 7.814, -13.115], [-5.44, 5.364, -12.852], [0.889, 4.086, -12.361], [1.769, 1.776, -12.242], [-1.753, 6.987, -12.42], [-3.792, 10.069, -12.237], [-3.001, 4.108, -11.751], [0.181, 0.561, -10.829], [-4.372, 6.461, -10.925], [0.406, 5.877, -10.633], [-2.047, 5.949, -10.168], [-2.682, 10.278, -10.05], [-5.326, 9.943, -9.813], [-1.452, 1.968, -9.584], [-2.073, 8.101, -8.799], [2.091, 3.929, -8.433], [-6.004, 7.957, -8.412], [-2.054, 4.109, -8.524], [-0.014, 4.001, -7.118], [-3.908, 7.952, -7.121], [-0.118, 8.045, -7.197], [-7.986, 8.034, -6.976], [0.006, 2.037, -5.64], [-0.005, 6.056, -5.718], [-4.012, 5.977, -5.681], [-4.004, 9.965, -5.672], [-2.007, 10.033, -4.257], [2.007, 2.007, -4.257], [2.007, 6.02, -4.257], [-2.007, 6.02, -4.257], [-6.02, 8.027, -2.838], [2.007, 4.013, -2.838], [-2.007, 4.013, -2.838], [-2.007, 8.027, -2.838], [0.0, 8.027, -1.419], [-4.013, 8.027, -1.419], [4.013, 4.013, -1.419], [0.0, 4.013, -1.419], [-4.013, 6.02, 0.0], [-4.013, 10.033, 0.0], [0.0, 2.007, 0.0], [0.0, 6.02, 0.0], [2.007, 6.02, 1.419], [-2.007, 6.02, 1.419], [-2.007, 10.033, 1.419], [2.007, 2.007, 1.419], [-2.007, 4.013, 2.838], [-2.007, 8.027, 2.838], [-6.02, 8.027, 2.838], [2.007, 4.013, 2.838], [4.013, 4.013, 4.257], [0.0, 4.013, 4.257], [0.0, 8.027, 4.257], [-4.013, 8.027, 4.257], [0.055, 2.018, 5.697], [0.028, 6.033, 5.679], [-4.073, 6.038, 5.677], [-4.077, 10.01, 5.674], [2.057, 6.079, 7.084], [-2.021, 6.101, 7.016], [-6.097, 6.139, 7.085], [2.0, 1.999, 7.216], [-1.95, 8.123, 8.382], [-6.61, 7.984, 8.685], [2.852, 3.814, 8.731], [-1.69, 4.246, 8.578], [-1.998, 1.96, 9.524], [-3.919, 4.225, 9.725], [-3.247, 7.899, 10.467], [-0.2, 5.169, 10.415], [1.979, 2.461, 10.709], [-5.734, 7.952, 10.972], [-3.458, 5.697, 11.582], [-0.301, 2.943, 11.645], [-3.796, 10.027, 11.729], [-1.034, 7.158, 11.722], [1.783, 4.875, 12.066], [0.242, 0.506, 12.394], [-5.538, 5.81, 12.803], [-2.605, 3.384, 12.601], [1.857, 2.369, 13.412], [-0.73, 5.011, 13.533], [-3.365, 7.762, 13.484], [-6.065, 7.809, 14.303], [-3.403, 5.092, 14.354], [-0.676, 2.407, 14.536], [-3.96, 10.031, 14.371], [1.536, 4.588, 14.56], [-1.162, 7.261, 14.451], [3.613, 3.952, 15.831], [0.83, 6.659, 15.802], [-1.918, 9.353, 15.646], [1.446, 1.834, 16.044], [-1.244, 4.528, 15.994], [-3.994, 7.343, 15.98], [-0.847, 2.215, 17.368], [-3.522, 5.167, 17.137], [-6.225, 7.524, 17.525], [1.183, 4.23, 17.152], [-1.487, 7.107, 17.242], [-4.257, 9.583, 17.178], [3.567, 4.023, 18.604], [0.888, 6.736, 18.458], [-1.777, 9.326, 18.53], [1.624, 2.07, 18.845], [-1.123, 4.714, 18.6], [-3.748, 7.461, 18.904]]}}], "notes_on_the_results": {"notes": ["at hole barriers under 0.02 eV the Fermi level is inside r²SCAN's own valence band, whose holes may hold the barrier up", "in 1 of its 2 cells the two crystals have mixed, so the interface isn't abrupt: the barrier there is that of the mixed layer found, and not of the contact's own crystal and face, and the interface energy includes the heat of that reaction, as far as this thin cell and short search let it go", "the search could add or remove atoms at the chemical potentials given, as if from a reservoir, and the interface energy includes what that gained; had the two crystals been their only source, with pure elements left over, the same cells would give 0.90 J/m², or less if those elements reacted in turn"]}, "run_times": ["structure search with the learned potential PET-MAD, 2 runs (116 to 121 atoms): 466 to 554 s each on 16 vCPUs (Intel Xeon).", "r²SCAN relaxation in our DFT code, 2 runs (116 to 121 atoms): 116 to 281 s each on 16 vCPUs (Intel Xeon).", "r²SCAN single point in our DFT code (116 atoms): 811 s on 16 vCPUs (AMD EPYC).", "r²SCAN single point in our DFT code (121 atoms): 160 s on 16 vCPUs (Intel Xeon)."]}